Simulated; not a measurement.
{"formula": "Cs2Pu2Cl7", "space_group": "Cmmm", "property": "Bader charges", "method": {"name": "r²SCAN+U (U = 1 eV on Pu), with Bader's analysis of the density", "program": "our DFT code", "known_error": "In our tests on over 100 crystals, our DFT code's and VASP's mean charges of an element differed by 0.01 e in the median, and by about 0.3 e at most, in perchlorates, where our DFT code's match a calculation with all the electrons."}, "notes": ["A Bader charge is not an oxidation state: in a salt it's usually smaller, and in an alloy it also counts how the atoms share the space.", "Our own script averages the atoms' charges, and gives any maximum of the density on a bond between two like atoms of a non-metal or metalloid to those atoms.", "Electrons between the atoms, as in an electride, count as an atom's unless the density has a maximum there.", "The values leave out spin–orbit coupling.", "The remaining notes are on the crystal's structure and ground state.", "In our tests, r²SCAN+U put plutonium's dihalides, Pu₂Cl₅ and Pu₂Br₅ 40 to 110 meV per atom below mixtures of the metal and the trihalide. That is doubtful, since a study of the phase diagram of Pu and PuCl₃ found no lower chloride (Los Alamos report LADC-5728).", "The ground state's moments on plutonium are the spins alone, without the orbital moments that spin–orbit coupling brings. The real moments on plutonium, and their order, may be quite different, and in many such metals they vanish.", "r²SCAN+U can choose the wrong magnetic order, or give one to a crystal that really has none."], "caution": "The crystal's structure or ground state is in some doubt; see the notes after the results.", "structure": {"cell": {"a": 9.103, "b": 10.631, "c": 7.801}, "sites": [["Cs", "4g", 0.2766, 0, 0], ["Pu", "4j", 0, 0.2204, 0.5], ["Cl", "2c", 0.5, 0, 0.5], ["Cl", "4k", 0, 0, 0.2855], ["Cl", "8m", 0.25, 0.25, 0.2763]], "relaxed_in": "r²SCAN+U (U = 1 eV on Pu)", "starting_structure": "a calculated one from the Alexandria database"}, "values": {"mean_charges_e": {"Cs": 0.88, "Pu": 1.86, "Cl": -0.78}, "mean_basin_volumes_Å3": {"Cs": 38.7, "Pu": 22.6, "Cl": 33.7}}, "ground_state": {"method": "r²SCAN+U", "program": "our DFT code", "energy_above_hull_meV_per_atom": 17, "magnetic_order": "ferromagnetic", "kind_of_order_is_decided_in_this_method": false}, "notes_on_the_results": {"notes": ["The basins leave out 5% of the cell, where the density is under 0.001 electrons per bohr³.", "The remaining notes are on the crystal's structure and ground state.", "The magnetic order is undecided, since the lowest states are too close to rank with confidence.", "The crystal comes out as a metal with its U, which suits insulators: a U favours moments, and an order of charges or orbitals that would open a gap can be missed."]}, "run_times": {"this_property": ["Our DFT code, r²SCAN+U single point with Bader charges (11 atoms, 288 k-points, spin-polarised): 63 s on 16 vCPUs (Intel Xeon)."]}}